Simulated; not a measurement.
{"formula": "BaSrZnAs2", "space_group": "Cmc2_1", "property": "spontaneous polarisation and its reversal", "method": {"name": "r²SCAN+rVV10, by the Berry phase along a path from a relaxed non-polar structure, at 0 K", "program": "The DFT code, with our own scripts for that structure, the path, the branch and the barrier", "known_error": "In our tests on 22 ferroelectric phases, the polarisation at 0 K was typically 28% from the one measured at finite temperature and usually too high, by half or more in all five with barriers under 5 meV per atom. At worst it was 6.6 times the measured one in SrBi₂Ta₂O₉ and 3.5 times in Sn₂P₂S₆, or 1.9 and 2.3 times other published values, which we took up only after seeing those misses. No measurement tests the barrier or the field."}, "notes": ["The polarisation is the change from the reference, a non-polar structure halfway to the reversed crystal, on the one branch that the Berry phase follows over 7 points of a path from there to the crystal, which are interpolated and not relaxed. It is the charge that this route carries, and one that moves other atoms, or turns whole molecules, can give another size or the opposite sign.", "The reference was relaxed with its symmetry held, and is given with its own axes, origin and order of sites.", "The shifts of the crystal's sites run from the reference to the crystal, and are measured from the mean of the As atoms.", "The reference is the top of the path. Another route could be easier.", "The ideal field comes from the path's steepest slope of the energy against the polarisation, with the whole crystal turning over at once. Real crystals switch at far lower fields, by moving the walls between domains, if they don't break down first.", "References were sought only in the crystal's primitive cell. An antipolar order that needs a larger cell wasn't tried, and could lie far lower, even below the crystal."], "caution": "Some of these results are doubtful; see the notes after them.", "values": {"spontaneous_polarisation_μC_per_cm2": 10.8, "switching_barrier_upper_bound_meV_per_atom": 41.3, "polar_well_depth_upper_bound_meV_per_atom": 41.3, "ideal_switching_field_upper_bound_MV_per_cm": 29.5, "its_components_along_the_axes_μC_per_cm2": {"c": 10.8}, "quanta_between_branches_μC_per_cm2": {"c": 42.5}, "shifts_along_the_polarisation_Å": {"Ba": -0.41, "Sr": 0.08, "Zn": 0.83, "As1": 0.24, "As2": -0.24}, "reference_band_gap_eV": 0.57, "reference_energy_above_the_crystal_meV_per_atom": 41.3, "reference_structure": {"space_group": "Cmcm", "cell": {"a": 4.422, "b": 17.146, "c": 7.712}, "sites": [["Ba", "4c", 0, 0.2009, 0.25], ["Sr", "4a", 0, 0, 0], ["Zn", "4c", 0, 0.4112, 0.25], ["As", "4c", 0, 0.5583, 0.25], ["As", "4c", 0, 0.8408, 0.25]]}}, "structure": {"cell": {"a": 4.407, "b": 17.105, "c": 7.53}, "sites": [["Ba", "4a", 0, 0.2059, 0], ["Sr", "4a", 0, 0.0292, 0.3151], ["Zn", "4a", 0, 0.4111, 0.1651], ["As", "4a", 0, 0.1594, 0.5867], ["As", "4a", 0, 0.4416, 0.5227]], "relaxed_in": "r²SCAN+rVV10", "starting_structure": "a guess, made by putting other elements into another crystal's structure, and relaxing or resizing it with learned potentials"}, "ground_state": {"method": "r²SCAN+rVV10", "program": "dft", "energy_above_hull_meV_per_atom": 0, "magnetic_order": "none"}, "notes_on_the_results": {"notes": ["The path has a gap at every point that was calculated.", "The search went on to far references, which take a large shear, or a shift of over 1.2 Å for some atom or 0.56 Å as a root mean square. Their paths' values are printed only for comparison, since a real crystal may well not switch by so long a route.", "A far one, in space group C2/c, lies 312 meV per atom above the crystal. Its unrelaxed path's barrier is 312 meV per atom, and it carries 31.7 μC/cm².", "The remaining notes are on the crystal's structure and ground state.", "At its size, the gap in r²SCAN+rVV10 is typically 20 to 40% too narrow, by our tests, and can be under half the real one."]}, "run_times": {"this_property": ["r²SCAN+rVV10 relaxation, 5 runs (10 atoms): from 8 s (60 k-points, 2 steps) to 71 s (72 k-points, 28 steps) on 16 vCPUs (Intel Xeon), summing to 2.2 min.", "r²SCAN+rVV10 single point (10 atoms, 160 k-points): 12 s on 4 vCPUs (AMD EPYC).", "r²SCAN+rVV10 single point, 2 runs (10 atoms): 15 s (135 k-points) and 23 s (300 k-points) on 16 vCPUs (Intel Xeon).", "r²SCAN+rVV10 single point with band energies, 2 runs (10 atoms): 7 s (80 k-points, bands at 83 k-points) and 7 s (36 k-points, bands at 84 k-points) on 16 vCPUs (AMD EPYC).", "r²SCAN+rVV10 single point with band energies, 2 runs (10 atoms): 10 s (80 k-points, bands at 8 k-points) and 17 s (36 k-points, bands at 28 k-points) on 4 vCPUs (AMD EPYC).", "r²SCAN+rVV10 single point with Berry-phase polarisation, 7 runs (10 atoms, 196 k-points): 21 to 44 s each on 4 vCPUs (AMD EPYC), summing to 2.9 min.", "r²SCAN+rVV10 single point with Berry-phase polarisation, 10 runs (10 atoms, 196 k-points): 8 to 24 s each on 16 vCPUs, summing to 2.6 min.", "The learned potential PET-OMat, screening of polarisation-switching paths (10 atoms, 2 paths): 10 s on 4 vCPUs (AMD EPYC).", "Together these used 1.8 vCPU-hours."]}}